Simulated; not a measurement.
{"formula": "Cu3NbS4", "space_group": "P-43m", "property": "the band gap in LAK, TASK, mTASK or HLE17, semilocal stand-ins for a hybrid", "method": {"name": "a meta-GGA made for gaps, starting from the crystal as relaxed in r²SCAN", "program": "VASP 6.6.1", "settings": {"functional": "mTASK"}, "run_in": "mTASK", "in_general": "Each meta-GGA is self-consistent on the ground state's structure and magnetic order, without spin–orbit coupling. Against measured gaps, our mean signed errors for s–p semiconductors and for insulators over 4.5 eV were: TASK +0.1 and −0.5 eV, mTASK +0.4 and +0.5, LAK −0.2 and −2.4, HLE17 −0.3 and −1.7, and r²SCAN −0.6 and −2.5. All were low for oxides with empty d shells, and TASK averaged −0.7 in oxides and fluorides. VASP gives the levels, and our own scripts find the band edges. Any check in GPAW calls Libxc through a wrapper of our own for LAK and HLE17, and makes some of its PAW files afresh."}, "structure": {"cell": {"a": 5.485}, "sites": [["Cu", "3c", 0, 0.5, 0.5], ["Nb", "1b", 0.5, 0.5, 0.5], ["S", "4e", 0.2568, 0.2568, 0.2568]], "relaxed_in": "r²SCAN", "starting_structure": "a measured one from the Crystallography Open Database"}, "values": {"band_gap_in_mTASK_in_eV": 2.17, "excess_of_the_least_direct_gap_over_the_band_gap_in_mTASK_in_eV": 0.31}, "notes_on_the_results": {"notes": ["Band gap in mTASK, by VASP, on the structure that r²SCAN gave: 2.17 eV, indirect, from R to X. The least direct gap is 2.48 eV, at a point near k = (0.5, 0.5, 0.33). Here k is in the reciprocal axes of the conventional cell.", "Band gap in r²SCAN itself, by our DFT code in the ground state: 1.83 eV, indirect, from R to X."]}, "run_times": {"this_calculation": ["VASP, mTASK ground state and band-edge search (8 atoms, 54 k-points): 26 min on 16 vCPUs (AMD EPYC)."]}}